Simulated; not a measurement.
{"molecule": "Li(OH)", "what": "The cross section and rate for the ionisation of hydroxolithium by electrons, with its polarisability, in the gas", "formula": "HLiO", "ligands": {"OH": "hydroxo"}, "about": "Each species is calculated as one molecule in vacuum, in its lowest form found. Molecules are chosen to fill series, and some have never been made.", "series": ["The ions of M(OH), in the gas", "The ions of LiX, in the gas"], "method": {"structure": "The lowest form found of the neutral, a singlet, from starts that the learned potential OrbMol-v2 proposed. It was relaxed in ωB97X-D3(BJ), in PySCF.", "cross_section": "The binary-encounter-Bethe (BEB) model of Kim and Rudd (Phys. Rev. A 50, 3954), a formula with no fitted constant, on the binding and kinetic energies of Hartree–Fock orbitals from PySCF 2.15.1. Those are in def2-TZVP. The level with the largest share (100%) of the orbital that ωB97X-D3(BJ)'s ion lacks is moved to ωB97M-V's vertical ionisation energy, as is any that lies above that, and the others keep Hartree–Fock's energies, which are often too deep. The rates depend strongly on those levels, so they're rougher than the peak. It's the total over all the ions that a collision gives, but leaves out excitation followed by autoionisation. Orbitals of like energies are listed together.", "on_G₀W₀'s_levels": "The same sum, on ωB97X-D3(BJ)'s orbitals in that basis, with their binding energies from PySCF's G₀W₀ (density-fitted, by analytic continuation), and with no level moved. Each estimates a band of the photoelectron spectrum, without spin–orbit coupling, though beyond about 20 eV a real band often breaks up into satellites. Levels that DFT puts deeper than 40 eV only keep DFT's energies, and are marked so. A level's make-up is Löwdin's, in the free atoms' orbitals.", "dipole_and_polarisability": "ωB97M-V without its VV10 term, in PySCF, with all electrons in x2c-TZVPPall and diffuse functions. The polarisability is the electronic part alone, from the dipole in small static fields."}, "checks_against_measurements": ["On 13 measured peak cross sections of main-group molecules (etchants, CO2 and halides of Si, Ga, Ge and Sn), BEB on Hartree–Fock's levels is off by a mean of 1.54 Å² (20.6%), and it misses the limits that were set beforehand (20% in values, 50% in their differences, and 85% of those with the right sign). Its mean signed error is -9.8%, and its largest is 3.71 Å². Its differences between related molecules are 38% off, and 10 of the 11 that are clearly not zero have the right sign. On those 13, BEB on G₀W₀'s levels is off by 22.7%, and misses the limits too. On 7 more (alcohols, oxides of nitrogen and C2H2), which are too few to judge, the two are off by 12.5% and 20.6%, or 16.1% and 19.5% with a rough value for SiMe4.", "The rates, and the cross sections away from the peak, aren't checked.", "On 240 measured photoelectron bands up to 20 eV, of 50 small closed-shell molecules with no metal (matched in order), G₀W₀ is off by a mean of 0.24 eV (1.6%) and at most 1.0 eV, which passes the limit of 3% that was set beforehand. On 58 measured first bands of closed shells, many with heavy atoms, G₀W₀ is off by a mean of 0.15 eV (1.3%) and at most 0.5 eV, which passes the limit of 3% that was set beforehand. Radicals' aren't checked.", "On 16 measured polarisabilities (of hydrides, halides, three metallocenes and OsO4), ωB97M-V is off by a mean of 0.31 Å³ (3.6%), which passes the limit of 6% that was set beforehand, as do its trends. It had no case like this one, so this counts as unchecked."], "vertical_ionisation_energy_eV": {"ωB97M-V": 9.22, "PBE0-D3(BJ)": 9.11, "r²SCAN-D4": 9.1, "B2GP-PLYP-D3(BJ)": 9.21, "CCSD(T)": 9.24}, "Hartree–Fock_orbitals_[binding_eV,kinetic_eV,electrons]": [[10.2, 54.9, 4, "moved to the ionisation energy"], [14.9, 53.0, 2], [31.8, 73.2, 2], [65.7, 97.7, 2], [555.7, 794.5, 2]], "BEB_cross_section_Å²": {"10 eV": 0.172, "12 eV": 0.636, "15 eV": 1.26, "20 eV": 2.21, "30 eV": 3.33, "50 eV": 4.2, "70 eV": 4.37, "100 eV": 4.26, "200 eV": 3.43, "500 eV": 2.05, "1000 eV": 1.25}, "its_peak": {"eV": 72, "Å²": 4.37}, "BEB_rate_coefficient_for_Maxwellian_electrons_m³_per_s": {"kT = 2 eV": {"value": 2.8e-16, "with_the_methods'_highest_and_lowest_ionisation_energies": [2.7e-16, 3e-16]}, "kT = 3 eV": {"value": 1.7e-15, "with_the_methods'_highest_and_lowest_ionisation_energies": [1.7e-15, 1.8e-15]}, "kT = 5 eV": {"value": 8.8e-15, "with_the_methods'_highest_and_lowest_ionisation_energies": [8.8e-15, 9.2e-15]}, "kT = 10 eV": {"value": 3.7e-14, "with_the_methods'_highest_and_lowest_ionisation_energies": [3.7e-14, 3.8e-14]}}, "on_G₀W₀'s_levels": {"G₀W₀_levels_[binding_eV,kinetic_eV,electrons,make-up]": [[9.1, 55.4, 4, "98% O 2p"], [14.0, 55.0, 2, "75% O 2p"], [27.4, 73.7, 2, "77% O 2s"], [56.7, 97.6, 2, "99% Li 1s", "DFT's"], [519.4, 793.9, 2, "100% O 1s", "DFT's"]], "BEB_cross_section_Å²": {"10 eV": 0.199, "12 eV": 0.671, "15 eV": 1.34, "20 eV": 2.32, "30 eV": 3.48, "50 eV": 4.39, "70 eV": 4.57, "100 eV": 4.45, "200 eV": 3.59, "500 eV": 2.15, "1000 eV": 1.31}, "its_peak": {"eV": 73, "Å²": 4.58}, "BEB_rate_coefficient_for_Maxwellian_electrons_m³_per_s": {"kT = 2 eV": 3e-16, "kT = 3 eV": 1.8e-15, "kT = 5 eV": 9.3e-15, "kT = 10 eV": 3.9e-14}, "agreement": "Its first level, at 9.12 eV, is 1% below ωB97M-V's vertical ionisation energy. Its peak is 5% above that on Hartree–Fock's levels, and its rate at kT = 3 eV is 6% above theirs."}, "in_ωB97M-V": {"dipole_moment_D": 4.47, "mean_polarisability_Å³": 2.67}, "atoms_in_ωB97X-D3(BJ)_Å": "Li 0.000 0.000 0.000; O -0.216 1.069 -1.142; H -0.349 1.705 -1.834", "run_times": ["ωB97X-D3(BJ) relaxations of a neutral species, with its vibrations, and its single points in four functionals and with spin–orbit coupling, and its ions at that structure, its Hartree–Fock orbitals and its dipole in small fields, in PySCF (3 atoms): 40 s on 4 vCPUs (Intel Xeon).", "ωB97X-D3(BJ) single points of a neutral and its cation, with the neutral's Hartree–Fock orbitals and G0W0 levels, in PySCF (3 atoms): 6 s on 4 vCPUs (AMD EPYC)."]}